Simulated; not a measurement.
{"formula": "SrCuAs", "space_group": "P6_3/mmc", "property": "Bader charges", "method": {"name": "r²SCAN, with Bader's analysis of the density", "program": "our DFT code", "known_error": "In our tests on over 100 crystals, our DFT code's and VASP's mean charges of an element differed by 0.01 e in the median, and by about 0.3 e at most, in perchlorates, where our DFT code's match a calculation with all the electrons."}, "notes": ["A Bader charge is not an oxidation state: in a salt it's usually smaller, and in an alloy it also counts how the atoms share the space.", "Our own script averages the atoms' charges, and gives any maximum of the density on a bond between two like atoms of a non-metal or metalloid to those atoms."], "caution": "The crystal's structure or ground state is in some doubt; see the notes after the results.", "structure": {"cell": {"a": 4.247, "c": 8.565}, "sites": [["Sr", "2a", 0, 0, 0], ["Cu", "2c", "1/3", "2/3", 0.25], ["As", "2d", "1/3", "2/3", 0.75]], "relaxed_in": "r²SCAN", "starting_structure": "a calculated one from the Materials Project"}, "values": {"mean_charges_e": {"Sr": 1.42, "Cu": -0.12, "As": -1.3}, "mean_basin_volumes_Å3": {"Sr": 18.8, "Cu": 18.2, "As": 30.0}}, "ground_state": {"method": "r²SCAN", "program": "our DFT code", "energy_above_hull_meV_per_atom": 0, "magnetic_order": "none"}, "notes_on_the_results": {"notes": ["The remaining notes are on the crystal's structure and ground state.", "In r²SCAN, a gap as narrow as this crystal's is often half the real one, or less."]}, "run_times": {"this_property": ["Our DFT code, r²SCAN single point with Bader charges (6 atoms, 405 k-points): 4 s on 4 vCPUs (AMD EPYC)."]}}